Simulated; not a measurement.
{"formula": "Sr2AgGa", "space_group": "P4/mmm", "property": "Bader charges", "method": {"name": "r²SCAN, with Bader's analysis of the density", "program": "our DFT code", "known_error": "In our tests on over 100 crystals, our DFT code's and VASP's mean charges of an element differed by 0.01 e in the median, and by about 0.3 e at most, in perchlorates, where our DFT code's match a calculation with all the electrons."}, "notes": ["A Bader charge is not an oxidation state: in a salt it's usually smaller, and in an alloy it also counts how the atoms share the space.", "Our own script averages the atoms' charges, and gives any maximum of the density on a bond between two like atoms of a non-metal or metalloid to those atoms.", "Electrons between the atoms, as in an electride, count as an atom's unless the density has a maximum there."], "structure": {"cell": {"a": 3.86, "c": 7.912}, "sites": [["Sr", "2g", 0, 0, 0.2547], ["Ag", "1c", 0.5, 0.5, 0], ["Ga", "1d", 0.5, 0.5, 0.5]], "relaxed_in": "r²SCAN", "starting_structure": "a calculated one from the Alexandria database"}, "values": {"mean_charges_e": {"Sr": 1.28, "Ag": -1.2, "Ga": -1.36}, "mean_basin_volumes_Å3": {"Sr": 21.3, "Ag": 37.5, "Ga": 37.8}}, "ground_state": {"method": "r²SCAN", "program": "our DFT code", "energy_above_hull_meV_per_atom": 92, "magnetic_order": "none"}, "run_times": {"this_property": ["Our DFT code, r²SCAN single point with Bader charges (4 atoms, 1,800 k-points): 31 s on 4 vCPUs (Intel Xeon)."]}}